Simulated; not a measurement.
{"formula": "Cu3Zn", "space_group": "Imm2", "property": "plasma frequency and Fermi velocity", "method": {"name": "r²SCAN", "program": "The DFT code and BoltzTraP2 26.3.1", "known_error": "In our tests on 28 metals, its plasma frequencies missed the measured ones by 13% in the median and were mostly too high, most of all in the magnets Fe and FeSn, at 1.7 and 2.6 times the measured."}, "notes": ["BoltzTraP2 interpolated the bands from 645 irreducible k-points. The sums over the Fermi surface are at 300 K, without spin–orbit coupling. The plasma frequency is Drude's, unscreened. All electrons are taken to have one mean free path λ, which isn't calculated. Correlations that make electrons heavier are left out."], "structure": {"cell": {"a": 2.587, "b": 8.368, "c": 4.4}, "sites": [["Cu", "2a", 0, 0, 0], ["Cu", "4d", 0, 0.2507, 0.3391], ["Zn", "2b", 0, 0.5, 0.9983]], "relaxed_in": "r²SCAN", "starting_structure": "a calculated one from the Alexandria database"}, "values": {"plasma_frequency_eV": 8.08, "rms_fermi_velocity_1e5_m_per_s": 10.8, "resistivity_times_mean_free_path_1e-16_ohm_m2": 8.35, "lowest_plasma_frequency_eV": 7.88, "highest_plasma_frequency_eV": 8.29, "resistivity_times_mean_free_path_along_best_axis_1e-16_ohm_m2": 8.16, "resistivity_times_mean_free_path_along_worst_axis_1e-16_ohm_m2": 8.75}, "ground_state": {"method": "r²SCAN", "program": "dft", "energy_above_hull_meV_per_atom": 15, "magnetic_order": "none"}, "notes_on_the_results": {"notes": ["The plasma frequency is 8.29 eV along b, 8.05 along a and 7.88 along c, with a root mean square of 8.08. On their own k-mesh, these sums have 0.26 states per eV and atom at the Fermi level.", "The resistivity times λ is 8.16 × 10⁻¹⁶ Ω m² along a, 8.17 along b and 8.75 along c, with a harmonic mean of 8.35.", "The remaining notes are on the crystal's structure and ground state.", "The crystal lies 15 meV per atom above another structure of this formula, one built by analogy with a form of Au₃Zn, in space group I4/mmm."]}, "run_times": {"this_property": ["r²SCAN single point with band energies, 3 runs (4 atoms, 960 k-points): from 19 s (bands at 249 k-points) to 41 s (bands at 645 k-points) on 4 vCPUs (Intel Xeon), summing to 80 s.", "BoltzTraP2, band interpolation and Boltzmann transport, 2 runs (4 atoms, 3 bands): 6 s (249 irreducible k-points) and 6 s (645 irreducible k-points) on 4 vCPUs (AMD EPYC).", "Together these used 6.1 vCPU-minutes."]}}